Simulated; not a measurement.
{"formula": "MgAu3Al2", "space_group": "P4/mmm", "property": "relaxed structure and formation energy", "method": {"name": "r²SCAN", "program": "our DFT code", "known_error": "On alloys and other crystals with few anions or none in our tests, it missed measured formation enthalpies by 0.05 eV per atom and volumes by 1.5% on average. Its competing phases and elements may have used any of our builds. Put on one zero, their energies agreed within 0.13 meV per atom in nine of ten, but about one magnetic run in fifty ended in another state."}, "notes": ["A learned potential took the relaxation's first steps, and DFT finished it. No distortion of lower symmetry was looked for, except any that an order of spins or orbitals brings, so the crystal may be unstable against one.", "The values with spin–orbit coupling rest on a further run, with no atom moved. All the others leave it out. In our tests on six compounds, our DFT code and VASP differed by 0.01 eV per atom on average in the coupling's effect on the formation energy.", "The hull is built from a list of measured and predicted phases of these elements, in the same method. Most of those were relaxed by a learned potential and then loosely by DFT, which in a few left the potential's cell as it was.", "In our tests the cohesive energies of 22 transition metals missed by 0.4 eV per atom on average, and a compound carries its elements' errors in proportion.", "The states at the Fermi level are averaged over about 0.1 eV.", "A label such as Au1 counts that element's sites, in the structure's order.", "The formation energy is relative to hcp Mg, fcc Au and fcc Al."], "values": {"formation_energy_eV_per_atom": -0.395, "energy_above_hull_meV_per_atom": 96, "cohesive_energy_eV_per_atom": 3.59, "band_gap_eV": 0.0, "states_at_fermi_level_per_eV_per_atom": 0.27, "unenhanced_sommerfeld_coefficient_mJ_per_K2_per_mol_of_atoms": 0.64, "density_g_per_cm3": 11.18, "volume_Å3_per_atom": 16.56, "magnetic_order": "none", "formation_energy_with_spin_orbit_eV_per_atom": -0.416, "band_gap_with_spin_orbit_eV": 0.0, "states_at_fermi_level_with_spin_orbit_per_eV_per_atom": 0.27, "dimensions_of_bonding": 3, "is_polar": false, "nearest_neighbours_Å": {"Au–Al": 2.71, "Mg–Au": 2.87}, "neighbours": {"Mg": "8 Au at 2.87 Å, 4 Mg at 3.22 Å and 2 Al at 3.22 Å", "Au1": "8 Al at 2.77 Å and 6 Au (2 at 3.06 and 4 at 3.22 Å)", "Au2": "4 Al at 2.71 Å, 4 Mg at 2.87 Å and 5 Au (1 at 3.06 and 4 at 3.22 Å)", "Al": "8 Au (4 at 2.71 and 4 at 2.77 Å), 5 Al (1 at 3.17 and 4 at 3.22 Å) and 1 Mg at 3.22 Å"}, "lowest_mixture_of_other_formulas": [{"formula": "MgAu2Al", "space_group": "P6_3/mmc", "share_of_atoms": 0.667, "formation_energy_eV_per_atom": -0.532, "structure_is_by_analogy": true}, {"formula": "Au7Al4", "space_group": "P2_1/m", "share_of_atoms": 0.183, "formation_energy_eV_per_atom": -0.349, "structure_is_from": "our own calculations"}, {"formula": "AuAl2", "space_group": "Fm-3m", "share_of_atoms": 0.15, "formation_energy_eV_per_atom": -0.483, "structure_is_from": "the Materials Project"}], "energy_above_that_mixture_meV_per_atom": 96}, "structure": {"cell": {"a": 3.216, "c": 9.607}, "sites": [["Mg", "1a", 0, 0, 0], ["Au", "1d", 0.5, 0.5, 0.5], ["Au", "2h", 0.5, 0.5, 0.1818], ["Al", "2g", 0, 0, 0.335]], "relaxed_in": "r²SCAN", "before_relaxation": {"source": "a calculated one from the Alexandria database", "space_group": "P4/mmm", "cell": {"a": 3.27, "c": 9.587}, "sites": [["Mg", "1a", 0, 0, 0], ["Au", "1d", 0.5, 0.5, 0.5], ["Au", "2h", 0.5, 0.5, 0.1799], ["Al", "2g", 0, 0, 0.3355]]}}, "notes_on_the_results": {"notes": ["Another structure of this formula, one built by analogy with a form of SrAu₃Al₂, in space group Pnma, lies 11 meV per atom below the crystal. That structure has a formation energy of −0.406 eV per atom and 18.5 Å³ per atom, and is listed with 24 atoms in its primitive cell. On its own mesh of k-points, that structure's gap is zero in r²SCAN.", "No lower state came from starting with parallel spins."]}, "run_times": {"relaxation_and_ground_state": ["The learned potential PET-MAD, first guess at the structure, which DFT may not use (6 atoms): 10 s on 4 vCPUs (Intel Xeon).", "Our DFT code, r²SCAN single point, 5 runs (6 atoms): from 6 s (100 k-points, spin-polarised) to 10 s (864 k-points) on 4 vCPUs (AMD EPYC), summing to 39 s.", "Our DFT code, r²SCAN relaxation (6 atoms, 384 k-points, 6 steps): 13 s on 4 vCPUs (AMD EPYC).", "Our DFT code, r²SCAN single point with band energies (6 atoms, 432 k-points, bands at 211 k-points): 15 s on 4 vCPUs (AMD EPYC).", "Our DFT code, r²SCAN single point with density of states (6 atoms, 243 k-points, 1,944-point k-mesh for the density of states): 8 s on 4 vCPUs (AMD EPYC).", "Our DFT code, r²SCAN+SOC single point with density of states (6 atoms, 243 k-points, 1,944-point k-mesh for the density of states): 15 s on 16 vCPUs (AMD EPYC).", "Together these used 9.7 vCPU-minutes."]}}